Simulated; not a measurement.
{"formula": "CuGa2O4", "space_group": "Imma", "property": "altermagnetism and spin splitting", "method": {"name": "r²SCAN", "program": "dft", "known_error": "Its classing of a given order agreed with a second analysis for all 137 antiferromagnets in our tests, so it is as sure as the calculated order and structure."}, "notes": ["In the calculated order, spins are opposed in half of the Cu–Cu pairs at 2.84 Å. The real crystal's pattern can be another.", "The remaining notes are on the crystal's structure and ground state.", "r²SCAN can choose the wrong magnetic order, or give one to a crystal that really has none."], "caution": "The crystal's structure or ground state is in some doubt; see the notes after the results.", "structure": {"cell": {"a": 5.673, "b": 5.782, "c": 8.718}, "sites": [["Cu", "4c", 0.25, 0.25, 0.25], ["Ga", "4a", 0, 0, 0], ["Ga", "4e", 0, 0.25, 0.6402], ["O", "8h", 0, 0.0148, 0.2329], ["O", "8i", 0.2354, 0.25, 0.9866]], "relaxed_in": "r²SCAN", "starting_structure": "a calculated one from the Materials Project"}, "values": {"is_altermagnet": false, "largest_spin_moment_within_a_sphere_μB": 0.68, "best_other_order_less_best_altermagnet_meV_per_magnetic_atom": -12}, "ground_state": {"method": "r²SCAN", "program": "dft", "energy_above_hull_meV_per_atom": 35, "magnetic_order": "antiferromagnetic"}, "notes_on_the_results": {"notes": ["It isn't an altermagnet, since a translation takes one spin's atoms to the other's, which makes the two spins' bands the same at every k-point. Of the orders that were searched, the best altermagnet lies 12 meV per Cu higher. That compares the best order of each sort on the structure and k-points of the search's rougher runs, and so leaves out what each gains by relaxing.", "The remaining notes are on the crystal's structure and ground state.", "Learned potentials relaxed some other structures of this formula and put them higher, and DFT didn't calculate them, so one may still be lower.", "Without a U, the gap in r²SCAN of a compound with moments on an open d shell can be several times too narrow."]}}